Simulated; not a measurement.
{"formula": "Ce2ZrGeN5", "space_group": "Cmc2_1", "property": "band gap", "method": {"name": "HSE06, without phonons or spin–orbit coupling", "program": "dft", "known_error": "We have no test on such magnets, and in our tests on 44 magnetic insulators of 3d metals HSE06 missed the measured gap by 0.7 eV on average."}, "notes": ["The least direct gap is taken within one spin.", "Whether the gap is direct is judged in the zone of the magnetic cell, which is twice as large as the crystal's primitive cell and folds its bands.", "The remaining notes are on the crystal's structure and ground state.", "r²SCAN leaves the 4f electron of trivalent Ce at the Fermi level, which can make an insulator a metal. A partly filled 4f shell has several states in r²SCAN, and a calculation can end in one that is up to 0.1 eV per atom above the lowest.", "r²SCAN can give a metal moments that are too large, or that the real one lacks, and can choose the wrong order."], "caution": "Some of these results are doubtful; see the notes after them.", "values": {"band_gap_eV": 0.38, "gap_type": "indirect", "least_direct_gap_eV": 0.46, "sizes_of_the_largest_moments_within_atomic_spheres_μB": {"Ce": 0.85}}, "structure": {"cell": {"a": 3.278, "b": 13.866, "c": 10.418}, "sites": [["Ce", "4a", 0, 0.1207, 0], ["Ce", "4a", 0, 0.1357, 0.4224], ["Zr", "4a", 0, 0.2174, 0.705], ["Ge", "4a", 0, 0.4972, 0.2324], ["N", "4a", 0, 0.0518, 0.6649], ["N", "4a", 0, 0.2882, 0.058], ["N", "4a", 0, 0.2966, 0.3459], ["N", "4a", 0, 0.3693, 0.6959], ["N", "4a", 0, 0.496, 0.9121]], "relaxed_in": "r²SCAN", "starting_structure": "a calculated one from the Alexandria database"}, "ground_state": {"method": "r²SCAN", "program": "dft", "energy_above_hull_meV_per_atom": 8, "band_gap_eV": 0.0, "magnetic_order": "ferrimagnetic"}, "notes_on_the_results": {"notes": ["Both edges belong to the majority spin.", "HSE06's state is the lower of two that were found with the d or f orbitals filled differently, by 4 meV per atom."]}, "run_times": {"this_property": ["HSE06 single point with band energies, 4 runs (36 atoms, 32 k-points, spin-polarised): from 20 min (bands at 6 k-points) to 2.8 h (bands at 7 k-points) on 32 vCPUs, summing to 7.5 h.", "PBEsol+U single point, 2 runs (36 atoms, 6 k-points, spin-polarised): 66 s to 13 min each on 4 vCPUs (Intel Xeon).", "PBEsol+U search for the lowest filling of the orbitals (36 atoms, 6 k-points, spin-polarised, light settings): 14 min on 4 vCPUs (Intel Xeon).", "Together these used 241 vCPU-hours."]}}